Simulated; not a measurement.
{"formula": "ScPd3In2", "space_group": "P-3m1", "property": "relaxed structure and formation energy", "method": {"name": "r²SCAN", "program": "dft", "known_error": "On alloys and other crystals with few anions or none in our tests, it missed measured formation enthalpies by 0.05 eV per atom and volumes by 1.5% on average. Its competing phases and elements may have used any of our builds. Put on one zero, their energies agreed within 0.13 meV per atom in nine of ten, but about one magnetic run in fifty ended in another state."}, "notes": ["A learned potential took the relaxation's first steps, and DFT finished it. No distortion of lower symmetry was looked for, except any that an order of spins or orbitals brings, so the crystal may be unstable against one.", "The hull is built from a list of measured and predicted phases of these elements, in the same method. Most of those were relaxed by a learned potential and then loosely by DFT, which in a few left the potential's cell as it was.", "In our tests the cohesive energies of 22 transition metals missed by 0.4 eV per atom on average, and a compound carries its elements' errors in proportion.", "The states at the Fermi level are averaged over about 0.1 eV.", "A label such as Pd1 counts that element's sites, in the structure's order.", "The formation energy is relative to hcp Sc (ferromagnetic in r²SCAN, unlike the real metal; the moments lower that metal by about 40 meV per Sc atom), fcc Pd (ferromagnetic in r²SCAN, unlike the real metal; the moments lower that metal by about 10 meV per Pd atom) and tetragonal In.", "Our list of phases has no other structure of this formula, so none was compared."], "structure": {"cell": {"a": 4.624, "c": 11.298}, "sites": [["Sc", "2d", "1/3", "2/3", 0.1659], ["Pd", "2c", 0, 0, 0.2528], ["Pd", "2d", "1/3", "2/3", 0.4168], ["Pd", "2d", "1/3", "2/3", 0.9164], ["In", "1a", 0, 0, 0], ["In", "1b", 0, 0, 0.5], ["In", "2d", "1/3", "2/3", 0.6703]], "relaxed_in": "r²SCAN", "before_relaxation": {"source": "a calculated one from the Alexandria database", "space_group": "P-3m1", "cell": {"a": 4.665, "c": 11.382}, "sites": [["Sc", "2d", "1/3", "2/3", 0.1663], ["Pd", "2c", 0, 0, 0.2511], ["Pd", "2d", "1/3", "2/3", 0.4175], ["Pd", "2d", "1/3", "2/3", 0.9159], ["In", "1a", 0, 0, 0], ["In", "1b", 0, 0, 0.5], ["In", "2d", "1/3", "2/3", 0.6707]]}}, "values": {"formation_energy_eV_per_atom": -0.778, "energy_above_hull_meV_per_atom": 4, "cohesive_energy_eV_per_atom": 4.3, "band_gap_eV": 0.0, "states_at_fermi_level_per_eV_per_atom": 0.43, "unenhanced_sommerfeld_coefficient_mJ_per_K2_per_mol_of_atoms": 1.01, "density_g_per_cm3": 9.43, "volume_Å3_per_atom": 17.44, "magnetic_order": "none", "dimensions_of_bonding": 3, "is_polar": false, "nearest_neighbours_Å": {"Pd–In": 2.78, "Sc–Pd": 2.82}, "neighbours": {"Sc": "8 Pd (1 at 2.82, 4 at 2.83 and 3 at 2.84 Å) and 6 In (3 at 3.25 and 3 at 3.26 Å)", "Pd1": "5 In (1 at 2.79, 3 at 2.81 and 1 at 2.86 Å), 3 Sc at 2.84 Å and 6 Pd (3 at 3.25 and 3 at 3.28 Å)", "Pd2": "7 In (3 at 2.83, 3 at 2.85 and 1 at 2.87 Å), 1 Sc at 2.83 Å and 6 Pd (3 at 3.25 and 3 at 3.27 Å)", "Pd3": "4 In (1 at 2.78 and 3 at 2.83 Å), 4 Sc (1 at 2.82 and 3 at 2.83 Å) and 6 Pd (3 at 3.27 and 3 at 3.28 Å)", "In1": "8 Pd (6 at 2.83 and 2 at 2.86 Å) and 6 Sc at 3.26 Å", "In2": "8 Pd (2 at 2.79 and 6 at 2.83 Å) and 6 In at 3.29 Å", "In3": "8 Pd at 2.78 to 2.87 Å, 3 Sc at 3.25 Å and 3 In at 3.29 Å"}, "lowest_mixture_of_other_formulas": [{"formula": "ScPd4In3", "space_group": "I4/mmm", "share_of_atoms": 0.667, "formation_energy_eV_per_atom": -0.732, "structure_is_from": "Alexandria"}, {"formula": "ScPd2In", "space_group": "Fm-3m", "share_of_atoms": 0.333, "formation_energy_eV_per_atom": -0.882, "structure_is_from": "the Materials Project"}], "energy_above_that_mixture_meV_per_atom": 4}, "notes_on_the_results": {"notes": ["The relaxed crystal is itself among the listed phases, one from Alexandria.", "No lower state came from starting with parallel or opposed spins."]}, "run_times": {"relaxation_and_ground_state": ["The learned potential PET-MAD, first guess at the structure, which DFT may not use (12 atoms): 10 s on 4 vCPUs (Intel Xeon).", "r²SCAN single point, 8 runs (12 atoms): from 12 s (243 k-points, light settings) to 30 s (540 k-points) on 4 vCPUs (AMD EPYC), summing to 2.5 min.", "r²SCAN single point, 4 runs (24 atoms, 128 k-points, spin-polarised, light settings): 15 to 34 s each on 16 vCPUs (AMD EPYC), summing to 98 s.", "r²SCAN relaxation (12 atoms, 243 k-points, 5 steps): 11 s on 16 vCPUs (AMD EPYC).", "r²SCAN single point with band energies (12 atoms, 243 k-points, bands at 139 k-points): 12 s on 16 vCPUs (AMD EPYC).", "Together these used 43 vCPU-minutes."]}}